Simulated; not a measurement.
{"formula": "Ba3SrCa2W2O12", "space_group": "P1", "property": "infrared spectrum", "method": {"name": "r²SCAN, from the harmonic vibrations at Γ and the Born charges", "program": "dft", "known_error": "In our tests of r²SCAN on 200 measured infrared and Raman lines of 41 crystals, half of the frequencies were within 1.6% and nine in ten within 7%, soft ones worst, but no intensity was compared with a measurement."}, "notes": ["By symmetry, the optical modes are 57A, seen in both Raman and infrared spectra.", "Only a few kinds of bond are examined in naming a mode's motion, so it may also stretch others.", "The lines are at their harmonic, transverse frequencies. Stability away from Γ wasn't calculated. Intensities are areas, averaged over directions and for a mole of the formula as it's written. A relative one has the largest as 100. Only the main shares of the kinetic energy are given.", "The values leave out spin–orbit coupling.", "The remaining notes are on the crystal's structure and ground state.", "In a wide-gap oxide of Ti, V, Nb, Ta, Mo or W, the gap in r²SCAN is typically 0 to 15% below the measured edge of absorption, by our tests."], "caution": "Some of these results are doubtful; see the notes after them.", "structure": {"cell": {"a": 5.899, "b": 5.933, "c": 10.186, "alpha": 73.31, "beta": 73.38, "gamma": 60.28}, "sites": [["Ba", "1a", 0, 0, 0], ["Ba", "1a", 0.2483, 0.2528, 0.2497], ["Ba", "1a", 0.5037, 0.498, 0.4997], ["Sr", "1a", 0.7371, 0.7574, 0.7556], ["Ca", "1a", 0.3742, 0.3765, 0.8724], ["Ca", "1a", 0.8753, 0.8751, 0.3777], ["W", "1a", 0.1252, 0.1252, 0.6278], ["W", "1a", 0.6261, 0.6258, 0.123], ["O", "1a", -0.0036, 0.455, 0.501], ["O", "1a", 0.0731, 0.9653, 0.5067], ["O", "1a", 0.1542, 0.3104, 0.745], ["O", "1a", 0.2762, 0.7945, 0.7516], ["O", "1a", 0.2724, 0.7233, 0.2272], ["O", "1a", 0.4852, 0.0343, 0.5312], ["O", "1a", 0.5022, 0.956, -0.0042], ["O", "1a", 0.5616, 0.4726, 1.0036], ["O", "1a", 0.6925, 0.7811, 0.2413], ["O", "1a", 0.7498, 0.2914, 0.2473], ["O", "1a", 0.7749, 0.1886, 0.7291], ["O", "1a", 0.9816, 0.5292, 0.0221]], "relaxed_in": "r²SCAN", "starting_structure": "a calculated one from the Materials Project"}, "values": {"infrared_active_lines": 57, "strongest_line_cm-1": 571, "its_intensity_km_per_mol": 2671, "total_intensity_km_per_mol": 20722, "highest_polar_longitudinal_frequency_cm-1": 827, "lines": [{"frequency_cm-1": 50, "symmetry": "A", "relative_intensity": 1, "raman_active": true, "kinetic_energy": "O 83%", "motion": "turns WO₆ groups"}, {"frequency_cm-1": 60, "symmetry": "A", "relative_intensity": 0, "raman_active": true, "kinetic_energy": "O 89%", "motion": "turns WO₆ groups"}, {"frequency_cm-1": 65, "symmetry": "A", "relative_intensity": 0, "raman_active": true, "kinetic_energy": "Ba 39%, Sr 28%, W 17%"}, {"frequency_cm-1": 75, "symmetry": "A", "relative_intensity": 0, "raman_active": true, "kinetic_energy": "Ba 61%, O 22%"}, {"frequency_cm-1": 81, "symmetry": "A", "relative_intensity": 1, "raman_active": true, "kinetic_energy": "Ba 67%"}, {"frequency_cm-1": 85, "symmetry": "A", "relative_intensity": 1, "raman_active": true, "kinetic_energy": "Ba 55%, W 20%, Sr 19%"}, {"frequency_cm-1": 89, "symmetry": "A", "relative_intensity": 0, "raman_active": true, "kinetic_energy": "Ba 58%, Sr 21%"}, {"frequency_cm-1": 97, "symmetry": "A", "relative_intensity": 7, "raman_active": true, "kinetic_energy": "Ba 60%, Sr 26%"}, {"frequency_cm-1": 99, "symmetry": "A", "relative_intensity": 9, "raman_active": true, "kinetic_energy": "Ba 74%"}, {"frequency_cm-1": 107, "symmetry": "A", "relative_intensity": 13, "raman_active": true, "kinetic_energy": "Ba 73%"}, {"frequency_cm-1": 110, "symmetry": "A", "relative_intensity": 2, "raman_active": true, "kinetic_energy": "Ba 71%, Sr 17%"}, {"frequency_cm-1": 114, "symmetry": "A", "relative_intensity": 20, "raman_active": true, "kinetic_energy": "Ba 32%, Sr 27%, O 20%"}, {"frequency_cm-1": 117, "symmetry": "A", "relative_intensity": 2, "raman_active": true, "kinetic_energy": "Ba 56%, O 23%, Sr 18%"}, {"frequency_cm-1": 125, "symmetry": "A", "relative_intensity": 0, "raman_active": true, "kinetic_energy": "O 38%, Ba 31%, W 24%"}, {"frequency_cm-1": 126, "symmetry": "A", "relative_intensity": 19, "raman_active": true, "kinetic_energy": "Ba 38%, W 27%, O 21%"}, {"frequency_cm-1": 132, "symmetry": "A", "relative_intensity": 0, "raman_active": true, "kinetic_energy": "O 50%, Sr 22%"}, {"frequency_cm-1": 138, "symmetry": "A", "relative_intensity": 0, "raman_active": true, "kinetic_energy": "O 35%, W 31%, Ba 19%"}, {"frequency_cm-1": 147, "symmetry": "A", "relative_intensity": 0, "raman_active": true, "kinetic_energy": "O 67%, W 21%", "motion": "turns WO₆ groups"}, {"frequency_cm-1": 150, "symmetry": "A", "relative_intensity": 0, "raman_active": true, "kinetic_energy": "W 52%, O 35%", "motion": "shifts WO₆ groups"}, {"frequency_cm-1": 160, "symmetry": "A", "relative_intensity": 0, "raman_active": true, "kinetic_energy": "O 88%", "motion": "turns WO₆ groups"}, {"frequency_cm-1": 185, "symmetry": "A", "relative_intensity": 0, "raman_active": true, "kinetic_energy": "O 90%", "motion": "turns WO₆ groups"}, {"frequency_cm-1": 200, "symmetry": "A", "relative_intensity": 1, "raman_active": true, "kinetic_energy": "O 96%", "motion": "bends WO₆ groups"}, {"frequency_cm-1": 210, "symmetry": "A", "relative_intensity": 11, "raman_active": true, "kinetic_energy": "O 92%", "motion": "bends WO₆ groups"}, {"frequency_cm-1": 227, "symmetry": "A", "relative_intensity": 8, "raman_active": true, "kinetic_energy": "O 93%", "motion": "bends WO₆ groups"}, {"frequency_cm-1": 237, "symmetry": "A", "relative_intensity": 3, "raman_active": true, "kinetic_energy": "O 87%", "motion": "bends WO₆ groups"}, {"frequency_cm-1": 241, "symmetry": "A", "relative_intensity": 49, "raman_active": true, "kinetic_energy": "O 65%, Ca 28%", "motion": "bends WO₆ groups"}, {"frequency_cm-1": 247, "symmetry": "A", "relative_intensity": 3, "raman_active": true, "kinetic_energy": "O 87%", "motion": "bends WO₆ groups"}, {"frequency_cm-1": 258, "symmetry": "A", "relative_intensity": 81, "raman_active": true, "kinetic_energy": "Ca 50%, O 43%"}, {"frequency_cm-1": 259, "symmetry": "A", "relative_intensity": 93, "raman_active": true, "kinetic_energy": "Ca 50%, O 43%"}, {"frequency_cm-1": 266, "symmetry": "A", "relative_intensity": 7, "raman_active": true, "kinetic_energy": "Ca 82%"}, {"frequency_cm-1": 270, "symmetry": "A", "relative_intensity": 29, "raman_active": true, "kinetic_energy": "O 68%, Ca 25%", "motion": "bends WO₆ groups"}, {"frequency_cm-1": 273, "symmetry": "A", "relative_intensity": 2, "raman_active": true, "kinetic_energy": "Ca 90%"}, {"frequency_cm-1": 278, "symmetry": "A", "relative_intensity": 0, "raman_active": true, "kinetic_energy": "Ca 85%"}, {"frequency_cm-1": 300, "symmetry": "A", "relative_intensity": 15, "raman_active": true, "kinetic_energy": "Ca 46%, W 35%, O 19%"}, {"frequency_cm-1": 307, "symmetry": "A", "relative_intensity": 33, "raman_active": true, "kinetic_energy": "O 35%, W 32%, Ca 32%"}, {"frequency_cm-1": 314, "symmetry": "A", "relative_intensity": 44, "raman_active": true, "kinetic_energy": "O 39%, W 30%, Ca 30%", "motion": "bends WO₆ groups"}, {"frequency_cm-1": 319, "symmetry": "A", "relative_intensity": 6, "raman_active": true, "kinetic_energy": "O 69%, W 24%", "motion": "bends WO₆ groups"}, {"frequency_cm-1": 329, "symmetry": "A", "relative_intensity": 3, "raman_active": true, "kinetic_energy": "O 75%, W 20%", "motion": "bends WO₆ groups"}, {"frequency_cm-1": 398, "symmetry": "A", "relative_intensity": 0, "raman_active": true, "kinetic_energy": "O 88%", "motion": "bends WO₆ groups"}, {"frequency_cm-1": 401, "symmetry": "A", "relative_intensity": 0, "raman_active": true, "kinetic_energy": "O 99%", "motion": "bends WO₆ groups"}, {"frequency_cm-1": 411, "symmetry": "A", "relative_intensity": 0, "raman_active": true, "kinetic_energy": "O 99%", "motion": "bends WO₆ groups"}, {"frequency_cm-1": 412, "symmetry": "A", "relative_intensity": 0, "raman_active": true, "kinetic_energy": "O 99%", "motion": "bends WO₆ groups"}, {"frequency_cm-1": 419, "symmetry": "A", "relative_intensity": 0, "raman_active": true, "kinetic_energy": "O 99%", "motion": "bends WO₆ groups"}, {"frequency_cm-1": 427, "symmetry": "A", "relative_intensity": 0, "raman_active": true, "kinetic_energy": "O 99%", "motion": "bends WO₆ groups"}, {"frequency_cm-1": 444, "symmetry": "A", "relative_intensity": 0, "raman_active": true, "kinetic_energy": "O 94%", "motion": "bends WO₆ groups"}, {"frequency_cm-1": 557, "symmetry": "A", "relative_intensity": 7, "raman_active": true, "kinetic_energy": "O 97%", "motion": "stretches W–O antisymmetrically"}, {"frequency_cm-1": 560, "symmetry": "A", "relative_intensity": 13, "raman_active": true, "kinetic_energy": "O 97%", "motion": "stretches W–O antisymmetrically"}, {"frequency_cm-1": 571, "symmetry": "A", "relative_intensity": 100, "raman_active": true, "kinetic_energy": "O 97%", "motion": "stretches W–O antisymmetrically"}, {"frequency_cm-1": 575, "symmetry": "A", "relative_intensity": 76, "raman_active": true, "kinetic_energy": "O 97%", "motion": "stretches W–O antisymmetrically"}, {"frequency_cm-1": 582, "symmetry": "A", "relative_intensity": 83, "raman_active": true, "kinetic_energy": "O 97%", "motion": "stretches W–O antisymmetrically"}, {"frequency_cm-1": 587, "symmetry": "A", "relative_intensity": 13, "raman_active": true, "kinetic_energy": "O 99%", "motion": "stretches W–O antisymmetrically"}, {"frequency_cm-1": 590, "symmetry": "A", "relative_intensity": 7, "raman_active": true, "kinetic_energy": "O 100%", "motion": "stretches W–O antisymmetrically"}, {"frequency_cm-1": 604, "symmetry": "A", "relative_intensity": 3, "raman_active": true, "kinetic_energy": "O 99%", "motion": "stretches W–O antisymmetrically"}, {"frequency_cm-1": 607, "symmetry": "A", "relative_intensity": 5, "raman_active": true, "kinetic_energy": "O 99%", "motion": "stretches W–O antisymmetrically"}, {"frequency_cm-1": 729, "symmetry": "A", "relative_intensity": 0, "raman_active": true, "kinetic_energy": "O 93%", "motion": "stretches W–O antisymmetrically"}, {"frequency_cm-1": 818, "symmetry": "A", "relative_intensity": 0, "raman_active": true, "kinetic_energy": "O 99%", "motion": "stretches W–O symmetrically"}, {"frequency_cm-1": 827, "symmetry": "A", "relative_intensity": 0, "raman_active": true, "kinetic_energy": "O 100%", "motion": "stretches W–O symmetrically"}]}, "ground_state": {"method": "r²SCAN", "program": "dft", "energy_above_hull_meV_per_atom": 8, "magnetic_order": "none"}, "notes_on_the_results": {"notes": ["The second strongest line, at 259 cm⁻¹, is 93% as strong as the strongest, so a small error could make them change places.", "The Born charges, as means over directions and each element's atoms, are 2.73 for Ba, 2.56 for Sr, 3.08 for Ca, 6.98 for W and −2.57 for O. A line's dipole needn't follow from the mean Born charges, since their principal values run from −4.15 to −1.68 for O."]}, "run_times": {"this_property": ["r²SCAN DFPT Γ-point phonons, permittivity and Born charges with their ground state (20 atoms, 32 k-points, further k-points of its own for the field's response): 5.9 min on 4 vCPUs (Intel Xeon Platinum 8375C)."]}}